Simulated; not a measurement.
{"material": "P6₃/mcm Y₅Ge₃(10-10) on Pnma IrSi(101)", "family": "joints between two conductors", "design": {"substrate": "IrSi", "film": "Y5Ge3", "fit": 1}, "method": "One abrupt interface between two stoichiometric slabs in vacuum, at 0 K, with the film strained to the substrate. Indices are on the axes of each space group's standard setting. Each crystal was relaxed beforehand in r²SCAN+rVV10 in VASP. The learned potential PET-MAD ranked its faces and endings, and with D3 chose the arrangement, and but for magnetic metals and some other magnets set the film's thinning and inner displacements and each slab's far face, which DFT holds as they are. r²SCAN+rVV10 in our DFT code (PAW, 480 eV, dipole correction) relaxed up to 6 Å on each side of the interface, and the same atoms of each slab alone, for up to three pairs of endings. The values are those of the pair with the highest work of separation less the cost of its two cuts, which is the potential's less what the bare slabs gain in DFT.", "check_against_measurements": {"summary": "The works were compared with published values for 30 pairs. The 6 pairs of solid elements, whose values rest on estimated surface energies, were 0.27 J/m² off (root mean square), but the 24 of a metal on a carbide, nitride or boride, mostly measured as liquid drops and then raised by 28% (the median by which the solid metals' calculated surface energies exceed their liquids' measured surface tensions), were 1.3 J/m² too high on average, and their differences hardly beat predicting none (1.15 against 1.26 J/m²). The work functions of 41 faces, nearly all of elements, were 0.31 eV off, and 0.11 eV too low on average. Works between other compounds, and the distance, are unchecked. About a fifth of the library was added after this comparison: most of its magnets, ordered alloys and semimetals, every crystal of over 24 atoms, and those with Pr, Nd or a noble gas.", "properties": {"work of separation": {"bar": "missed, with an error in a change of 1.18 J/m², against a bar of 0.45 and 1.44 for predicting no change", "least_change_taken_as_resolved": "1.45 J/m²"}, "contact potential": {"bar": "missed, with an error in a change of 0.41 eV, against a bar of 0.30 and 0.82 for predicting no change", "least_change_taken_as_resolved": "0.45 eV"}}}, "warnings": ["Nothing tests how far the two crystals would react in time, or whether this interface could be grown. Other faces, endings or oxygen contents can give very different values."], "substrate": {"formula": "IrSi", "space_group": "Pnma", "lattice_lengths_A": [5.529, 3.248, 6.244], "face": "(101)", "cells_in_the_ending": 1, "outer_planes_before_relaxing": "Si, Ir₂Si at 0.7 Å, Ir₂Si at 2.5 Å", "on_the_relaxed_bare_face": "each element's outermost atom lies at a depth of 0.0 Å for Si and 0.6 Å for Ir", "bare_work_function_eV": 5.22}, "film": {"formula": "Y5Ge3", "space_group": "P6_3/mcm", "lattice_lengths_A": [8.473, 8.473, 6.415], "face": "(10-10)", "cells_in_the_ending": 1, "outer_planes_before_relaxing": "Y₂, Y₂ at 0.7 Å, Ge₂ at 1.1 Å, Ge₂ at 2.7 Å", "on_the_relaxed_bare_face": "each element's outermost atom lies at a depth of 0.0 Å for Y and 0.9 Å for Ge", "note": "The lattice lengths are the unstrained crystal's, and the bare levels the strained film's.", "bare_work_function_eV": 3.06}, "fit": "1 cell of Y₅Ge₃(10-10) on 2 of IrSi(101), with [0001] along [010], in 54.2 Å² and 80 atoms; the film is strained by +1.2% and −1.6% in the plane and +0.3% along its normal", "values": {"work_of_separation_J_per_m2": 3.53, "shortest_distance_across_A": 2.83, "contact_potential_eV": -2.16}, "standard_errors": {}, "definitions": {"work_of_separation_J_per_m2": "The energy to part the interface into two relaxed slabs, with the film still strained.", "shortest_distance_across_A": "The shortest distance between an atom of the substrate and one of the film.", "contact_potential_eV": "The film's work function less the substrate's, on the bare faces that join."}, "search": ["the learned potential PET-MAD, with D3's dispersion, relaxed 30 placings of 3 pairs of endings, and has a work of separation of 3.44 J/m² for this one", "IrSi ends, before relaxing and in one cell of its face, in Si, Ir₂Si at 0.7 Å, Ir₂Si at 2.5 Å", "Y₅Ge₃ ends, before relaxing and in one cell of its face, in Y₂, Y₂ at 0.7 Å, Ge₂ at 1.1 Å, Ge₂ at 2.7 Å"], "other_endings": ["in the same DFT with Y₅Ge₃ ending in Ge₂, Y₂ at 0.4 Å, Y₂ at 1.1 Å, Y₂Ge₂ at 2.9 Å, which ranks 0.39 J/m² behind: contact potential −0.91 eV and work of separation 3.12 J/m², with a bare work function of 4.30 eV for Y₅Ge₃ and Ge–Si nearest across (its joined cell's furthest atom, of Y, moved 0.30 Å)", "in the same DFT with Y₅Ge₃ ending in Y₂Ge₂, Y₂ at 1.8 Å, Y₂ at 2.4 Å, Ge₂ at 2.9 Å, which ranks 0.75 J/m² behind: contact potential −2.16 eV and work of separation 2.78 J/m², with a bare work function of 3.06 eV for Y₅Ge₃ and Ge–Ir nearest across (its joined cell's furthest atom, of Y, moved 0.38 Å)"], "bonding": "shortest distance across 2.83 Å (Y–Si, the film's atom first); contacts within 1.17 times their covalent radii and 0.7 Å of both atoms' shortest: Y–Si 14.8 per nm² at 2.83–3.31 Å, Y–Ir 14.8 per nm² at 2.92–3.30 Å", "structure": {"cell_A": [[6.495, 0.0, 0.0], [0.0, 8.34, 0.0], [0.0, 0.0, 40.32]], "symbols": "Si Si Ir Ir Ir Ir Si Si Si Si Ir Ir Ir Ir Si Si Si Si Ir Ir Ir Ir Si Si Si Si Ir Ir Ir Ir Si Si Si Si Ir Ir Ir Ir Si Si Si Si Ir Ir Ir Ir Si Si Y Y Ge Ge Y Y Y Y Ge Ge Ge Ge Y Y Y Y Y Y Ge Ge Y Y Y Y Ge Ge Ge Ge Y Y Y Y", "substrate_atoms": 48, "positions_from_the_learned_potential_A": [[0.8, 4.07, 7.28], [0.81, 0.39, 7.71], [2.43, 2.26, 7.88], [0.81, 6.36, 8.02], [2.43, 8.29, 9.57], [0.81, 4.03, 9.65], [2.43, 5.85, 9.71], [2.44, 2.25, 10.3], [0.81, 0.35, 11.29], [0.81, 5.11, 11.81], [2.44, 6.86, 11.99], [0.81, 2.66, 12.04], [2.43, 4.64, 13.7], [0.81, 0.43, 13.74], [2.43, 2.19, 13.88], [2.42, 6.96, 14.43], [0.81, 5.07, 15.44], [0.81, 1.46, 15.94], [2.41, 3.27, 16.09], [0.81, 7.35, 16.19], [2.46, 0.92, 17.7], [0.74, 5.23, 18.04], [2.56, 6.86, 18.08], [2.29, 3.26, 18.42], [4.05, 4.07, 7.28], [4.05, 0.39, 7.71], [5.68, 2.26, 7.88], [4.06, 6.36, 8.02], [5.68, 8.29, 9.57], [4.06, 4.03, 9.65], [5.68, 5.85, 9.71], [5.68, 2.25, 10.3], [4.06, 0.35, 11.29], [4.06, 5.11, 11.81], [5.68, 6.86, 11.99], [4.06, 2.66, 12.04], [5.69, 4.64, 13.69], [4.06, 0.44, 13.75], [5.69, 2.21, 13.91], [5.7, 6.96, 14.44], [4.07, 5.03, 15.44], [4.07, 1.52, 15.93], [5.73, 3.28, 16.12], [4.06, 7.34, 16.15], [5.65, 0.99, 17.75], [4.15, 5.0, 17.99], [5.56, 6.97, 18.04], [5.93, 3.26, 18.56], [3.75, 6.96, 33.04], [0.45, 3.26, 33.04], [3.75, 4.14, 32.85], [0.48, 6.07, 32.84], [3.73, 1.95, 31.2], [0.49, 8.27, 31.2], [5.36, 5.11, 30.48], [2.12, 5.11, 30.49], [0.5, 2.58, 30.16], [3.74, 7.64, 30.16], [3.74, 3.45, 28.51], [0.5, 6.77, 28.51], [5.36, 0.94, 28.08], [2.11, 0.94, 28.09], [0.49, 4.1, 27.41], [3.74, 6.13, 27.41], [3.74, 3.1, 25.63], [0.49, 7.12, 25.63], [3.73, 0.07, 25.63], [0.49, 1.81, 25.63], [3.6, 6.06, 23.9], [0.35, 4.16, 23.86], [5.38, 0.71, 23.19], [2.12, 1.17, 23.18], [0.74, 6.79, 22.67], [3.98, 3.44, 22.67], [3.5, 7.56, 21.43], [0.25, 2.66, 21.35], [5.37, 5.41, 20.68], [2.14, 4.9, 20.71], [0.81, 0.09, 19.95], [4.03, 1.7, 20.06]], "relaxed_positions_A": [[0.8, 4.07, 7.28], [0.81, 0.39, 7.71], [2.43, 2.26, 7.88], [0.81, 6.36, 8.02], [2.43, 8.29, 9.57], [0.81, 4.03, 9.65], [2.43, 5.85, 9.71], [2.44, 2.25, 10.3], [0.81, 0.35, 11.29], [0.81, 5.11, 11.81], [2.44, 6.86, 11.99], [0.81, 2.66, 12.04], [2.43, 4.62, 13.7], [0.81, 0.4, 13.75], [2.43, 2.17, 13.9], [2.42, 6.93, 14.46], [0.81, 5.03, 15.45], [0.8, 1.43, 15.96], [2.41, 3.23, 16.11], [0.77, 7.3, 16.21], [2.46, 0.88, 17.7], [0.78, 5.18, 18.08], [2.55, 6.83, 18.07], [2.25, 3.19, 18.45], [4.05, 4.07, 7.28], [4.05, 0.39, 7.71], [5.68, 2.26, 7.88], [4.06, 6.36, 8.02], [5.68, 8.29, 9.57], [4.06, 4.03, 9.65], [5.68, 5.85, 9.71], [5.68, 2.25, 10.3], [4.06, 0.35, 11.29], [4.06, 5.11, 11.81], [5.68, 6.86, 11.99], [4.06, 2.66, 12.04], [5.69, 4.61, 13.69], [4.06, 0.41, 13.75], [5.69, 2.18, 13.91], [5.69, 6.92, 14.42], [4.06, 4.99, 15.45], [4.07, 1.47, 15.94], [5.71, 3.24, 16.13], [4.09, 7.29, 16.17], [5.65, 0.93, 17.75], [4.07, 4.97, 18.03], [5.57, 6.89, 18.06], [5.9, 3.23, 18.53], [3.77, 6.96, 33.1], [0.48, 3.26, 33.11], [3.77, 4.14, 32.91], [0.51, 6.07, 32.91], [3.76, 1.95, 31.27], [0.51, 8.27, 31.27], [5.39, 5.11, 30.54], [2.14, 5.11, 30.56], [0.52, 2.58, 30.23], [3.76, 7.64, 30.23], [3.76, 3.45, 28.58], [0.52, 6.77, 28.58], [5.38, 0.94, 28.15], [2.14, 0.94, 28.15], [0.51, 4.1, 27.48], [3.76, 6.13, 27.48], [3.76, 3.1, 25.69], [0.51, 7.12, 25.7], [3.76, 0.07, 25.7], [0.51, 1.81, 25.69], [3.64, 6.08, 23.92], [0.39, 4.14, 23.9], [5.41, 0.72, 23.25], [2.16, 1.15, 23.25], [0.75, 6.78, 22.72], [4.0, 3.44, 22.73], [3.56, 7.6, 21.45], [0.32, 2.62, 21.43], [5.41, 5.37, 20.69], [2.18, 4.91, 20.73], [0.83, 0.1, 19.99], [4.04, 1.77, 20.11]], "largest_force_eV_per_A": 0.049}, "run_times": ["structure search with the learned potential PET-MAD and D3 (80 atoms): 201 s on 16 vCPUs (AMD EPYC).", "r²SCAN+rVV10 relaxation of a slab in our DFT code, 6 runs (32 to 80 atoms): 26 to 602 s each on 16 vCPUs (AMD EPYC, Intel Xeon).", "r²SCAN+rVV10 single point of a slab in our DFT code, 5 runs (32 to 80 atoms): 52 to 320 s each on 16 vCPUs (AMD EPYC, Intel Xeon).", "r²SCAN+rVV10 relaxation of a slab in our DFT code (32 atoms): 79 s on 16 vCPUs (AMD EPYC).", "r²SCAN+rVV10 single point of a slab in our DFT code, 2 runs (32 atoms): 120 to 131 s each on 16 vCPUs (Intel Xeon)."]}